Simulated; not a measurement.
{"film": "amorphous TeO₂", "guest": "Co", "charge": "0", "method": "Plane-wave PAW DFT in our DFT code, at Γ, in fixed periodic cells with one added atom of the guest. Many starts were proposed by a learned potential, and r²SCAN found every structure here, with a cutoff of 330 eV, coarse grids and a held total spin. Energies are single points at those structures, with a free spin and the program's search for lower electronic states, in r²SCAN, r²SCAN+rVV10 and PBEsol at 570 eV, and in HSE06 and DD-PBE0 at 510 eV. (The cutoffs are smooth, and the program's warnings quote their upper ends, 10% higher.) Another method may prefer another site, spin or path than r²SCAN's. DD-PBE0 is PBE0 with 1/ε∞ of exact exchange, here 0.22. A full shell with a wide gap was tested for a magnetic state only in r²SCAN. There is no spin–orbit coupling, and no thermal or zero-point term. A cell's highest filled and lowest empty Kohn–Sham levels are given where they lie at the guest, shifted for its images, which can put them outside the gap.", "cells": "The film is modelled by 6 periodic cells, with no surface, which were chosen from 8 for a low energy and a wide gap. First the learned potential PET-MAD-S 1.6 quenched them from the melt at a median rate of about 50 K/ps, with springs to keep hot anions from pairing. r²SCAN, in an earlier build of our DFT code, then aged each by keeping whichever of over 100 local disturbances lowered it, and r²SCAN+rVV10 relaxed it to zero stress. This record uses 2 of them.", "check_against_measurements": "This film and charge haven't been checked. In the method's main check, which it missed, singly charged ions' barriers in SiO₂ and As₂Se₃ were about a quarter too low. Six looser comparisons were from 56% too low to 31% too high, and four disputed or doubtful measurements were missed by factors of 2 to 9.", "known_errors": "Cells' barriers scatter by a median 21% of their mean. A missed chain leaves a barrier too high, and a missed site too low. Searched twice as hard from another seed, 11 barriers under 2.8 eV moved by a mean of 7% (37% at worst). Higher ones are usually too high: 11 moved by a mean of 12% (39% at worst), mostly downwards. The RPA, at r²SCAN's structures, differed from 113 full shells' barriers by a mean of 4%, and VASP's r²SCAN from 14 barriers by 1%. In cells four times as large, 9 barriers at charge +1 moved by a mean of 1.4%, and 3 other saddles weren't found again. Real films have rarer and deeper traps, and other defects, than a few small cells do.", "film_alone": {"atoms_in_a_cell": {"O": 68, "Te": 34}, "density_g_per_cm3": 5.61, "r²SCAN_permittivity_at_Γ_as_a_median_of_three_cells": {"static": 24.56, "optical": 4.49}, "gap_at_Γ_eV": {"r²SCAN": 3.12, "r²SCAN+rVV10": 3.09, "PBEsol": 2.74, "HSE06": 3.91, "DD-PBE0": 4.42}}, "definitions": "A cell's barrier is the highest top on the lowest chain of hops found that takes the guest from its lowest site to a site at least 10 Å away, and counts from the lowest site. The search, in r²SCAN, pulled the guest from the low sites in many directions, ran elastic bands between some of them, converged the saddles that mattered, and relaxed to both sides of each. The other methods were run only at the first site and r²SCAN's one or two highest tops, so they can miss their own highest. It's that atom's own barrier, with no field and no other defect. The charge is the whole cell's, and the barrier has no correction for its images. The film's strain energy is that of its atoms as they stand, with the guest taken away, over the untouched film. Its lasting change compares the last site with the first, each emptied and relaxed. Two of the film's atoms count as bonded up to 0.33 Å over their covalent radii's sum, unless both are Si, Ge, B or P and they share two or more N, O or C neighbours. A bond is listed as broken or made only if their distance also changes by over 0.5 Å, and a metal's contacts with metals, Si or Ge aren't listed.", "this_charge's_mean_energy_over_the_stablest_at_mid-gap_eV": {"r²SCAN": 0.57, "HSE06": 0.97}, "mean_barrier_eV": {"r²SCAN": 1.79, "r²SCAN+rVV10": 1.79, "PBEsol": 1.75, "HSE06": 1.82, "DD-PBE0": 1.8}, "methods_spread_percent_of_r²SCAN's": 4, "methods_agree_on_the_cells'_order": true, "rates": {"about": "log₁₀ of the rate a second of such a move, from each method's mean barrier, with an assumed prefactor of 10¹³ a second, no field, and the film and the charge unchanged. An error of 0.2 eV is 1.5 powers of ten at 400 °C.", "100 °C": {"r²SCAN": -11.2, "r²SCAN+rVV10": -11.2, "PBEsol": -10.6, "HSE06": -11.6, "DD-PBE0": -11.3, "r²SCAN's_slowest_and_fastest_cells": [-14.1, -8.1]}, "400 °C": {"r²SCAN": -0.4, "r²SCAN+rVV10": -0.4, "PBEsol": -0.1, "HSE06": -0.6, "DD-PBE0": -0.5, "r²SCAN's_slowest_and_fastest_cells": [-2.0, 1.3]}}, "by_cell": {"cell 1": {"search": "11 paths that a learned potential proposed, 613 pulls (207 of them drawing together atoms of the film that had lost a bond) and 20 bands met 269 sites and 62 converged saddles, in 22,284 force calls, of which the last 3,801 gained little or nothing. It had gone on from a lower site that was found after it first ended.", "barrier_eV": {"r²SCAN": 1.56, "r²SCAN+rVV10": 1.57, "PBEsol": 1.48, "HSE06": 1.67, "DD-PBE0": 1.65}, "r²SCAN": {"lowest_site": {"film's_bonds_changed": {"broken": {"Te–O": 25}, "made": {"Te–O": 28}}, "neighbours_Å": "O 1.91, O 1.91, O 1.93, O 2.04", "guest's_Bader_charge_e": 1.31, "cell's_moment_μB": 3.0, "guest's_Hirshfeld_moment_μB": 2.57, "highest_filled_level": {"over_the_film's_valence_edge_eV": 1.23, "share_on_the_guest": 0.82}, "film's_strain_energy_eV": 4.98, "atoms_within_3.6_Å_of_the_guest_xyz": "O 0.93 -0.46 1.61; O 0.41 -1.25 -1.39; O -1.48 1.22 0.21; O 1.47 1.39 -0.26; O -1.89 -1.16 1.21; Te -1.23 -2.15 -1.48; Te -2.78 0.44 1.39; Te 1.34 2.21 1.90; Te 3.19 0.43 -0.01; Te -0.05 -0.93 3.16; O -1.15 0.70 3.10; O -1.66 -0.77 -2.95; O -0.43 -3.46 -0.13"}, "highest_top": {"distance_from_the_lowest_site_Å": 2.0, "film's_bonds_changed_since_then": {"made": {"Te–O": 1}}, "neighbours_Å": "O 1.85, O 1.88, O 1.91", "guest's_Bader_charge_e": 1.26, "cell's_moment_μB": 3.0, "guest's_Hirshfeld_moment_μB": 2.55, "lowest_empty_level": {"over_the_film's_valence_edge_eV": 2.51, "share_on_the_guest": 0.72}, "film's_strain_energy_eV": 4.79, "atoms_within_3.6_Å_of_the_guest_xyz": "O 1.07 1.31 0.76; O 0.02 -1.55 -1.07; O -1.81 0.49 0.39; Te 0.26 1.00 2.56; O 1.25 -2.24 1.02; Te -0.58 -0.28 -2.72; O 1.23 0.05 -2.90; O -1.25 2.90 -0.81; Te 1.72 -2.60 -1.01; Te -2.51 2.23 0.37; O 2.16 -0.39 2.67; O -0.83 2.58 2.20; O 1.57 2.78 -1.50"}, "hops": [{"top_eV": 1.56, "neighbours_at_the_top_Å": "O 1.85, O 1.88, O 1.91", "next_site_eV": 1.19, "neighbours_there_Å": "O 1.94, O 1.99, O 2.02, O 2.07, Te 2.63, Te 3.05", "guest_moves_Å": 3.5, "film's_largest_move_Å": 1.5, "lesser_sites_passed": 3}, {"top_eV": 1.39, "neighbours_at_the_top_Å": "O 1.97, O 1.99, O 2.08, O 2.16, O 2.46, Te 2.74, Te 2.85", "next_site_eV": 1.13, "neighbours_there_Å": "O 1.90, O 1.94, O 1.98, O 2.06, Te 2.83, Te 3.16", "guest_moves_Å": 1.0, "film's_largest_move_Å": 1.3, "lesser_sites_passed": 1}, {"top_eV": 1.45, "neighbours_at_the_top_Å": "O 1.87, O 1.87, O 2.00, Te 2.97", "next_site_eV": 1.02, "neighbours_there_Å": "O 1.93, O 1.94, O 1.98, O 1.99, O 2.42", "guest_moves_Å": 2.1, "film's_largest_move_Å": 0.4}, {"top_eV": 1.45, "neighbours_at_the_top_Å": "O 1.91, O 1.96, O 1.99, O 2.02", "next_site_eV": 0.41, "neighbours_there_Å": "O 1.93, O 1.94, O 1.96, O 1.98, Te 2.95", "guest_moves_Å": 1.5, "film's_largest_move_Å": 1.4}, {"top_eV": 1.55, "neighbours_at_the_top_Å": "O 2.00, O 2.01, O 2.03, O 2.08", "next_site_eV": 1.15, "neighbours_there_Å": "O 1.94, O 2.03, O 2.06, O 2.11, O 2.22", "guest_moves_Å": 3.4, "film's_largest_move_Å": 1.2, "lesser_sites_passed": 2}], "film's_bonds_changed_at_the_end": {"broken": {"Te–O": 3}, "made": {"Te–O": 3}}, "lasting_change_in_the_film_eV": -0.25}}, "cell 2": {"search": "201 pulls and 10 bands met 108 sites and 16 converged saddles, in 7,010 force calls, of which the last 4,376 gained little or nothing.", "barrier_eV": {"r²SCAN": 2.01, "r²SCAN+rVV10": 2.01, "PBEsol": 2.02, "HSE06": 1.97, "DD-PBE0": 1.95}, "r²SCAN": {"lowest_site": {"film's_bonds_changed": {"broken": {"Te–O": 5}, "made": {"Te–O": 5}}, "neighbours_Å": "O 1.90, O 1.93, O 1.95, O 2.31, Te 2.59", "guest's_Bader_charge_e": 1.2, "cell's_moment_μB": 3.0, "guest's_Hirshfeld_moment_μB": 2.52, "highest_filled_level": {"over_the_film's_valence_edge_eV": 1.25, "share_on_the_guest": 0.24}, "lowest_empty_level": {"over_the_film's_valence_edge_eV": 2.84, "share_on_the_guest": 0.69}, "film's_strain_energy_eV": 3.83, "atoms_within_3.6_Å_of_the_guest_xyz": "O 1.67 -0.89 0.21; O -0.34 1.89 0.19; O -1.72 -0.69 0.60; O 0.28 -0.04 2.30; Te -0.85 -0.12 -2.44; Te -2.13 2.26 -0.12; Te 1.96 -1.39 2.04; O -2.14 1.27 -1.94; O -2.03 -1.62 -2.02; Te -1.12 -1.20 2.87; O 0.47 -2.55 2.22; Te 2.63 2.11 0.86; Te -3.03 -1.82 -0.19; O 1.20 -2.03 -2.69"}, "highest_top": {"distance_from_the_lowest_site_Å": 5.9, "film's_bonds_changed_since_then": {"broken": {"Te–O": 4}, "made": {"Te–O": 4}}, "neighbours_Å": "O 1.88, O 1.99, O 2.01, O 2.09, O 2.52", "guest's_Bader_charge_e": 1.33, "cell's_moment_μB": 3.0, "guest's_Hirshfeld_moment_μB": 2.59, "lowest_empty_level": {"over_the_film's_valence_edge_eV": 2.53, "share_on_the_guest": 0.77}, "film's_strain_energy_eV": 5.56, "atoms_within_3.6_Å_of_the_guest_xyz": "O 0.69 1.33 -1.13; O -0.36 -1.44 -1.32; O -1.06 -0.95 1.42; O 1.41 -0.96 1.20; O -2.35 0.39 -0.80; Te 0.07 -0.02 2.71; O -0.61 2.65 0.82; Te -2.08 -0.98 -2.09; Te -1.00 -2.93 0.32; O 2.05 2.21 1.13; Te 0.90 0.53 -3.06; Te 0.91 3.13 -0.11; O -0.96 0.29 -3.25; O -2.55 -2.41 -0.60"}, "hops": [{"top_eV": 1.7, "neighbours_at_the_top_Å": "O 2.00, O 2.02, O 2.06, O 2.07, O 2.42", "next_site_eV": 1.44, "neighbours_there_Å": "O 1.93, O 1.95, O 1.96, O 1.98", "guest_moves_Å": 5.5, "film's_largest_move_Å": 1.0, "lesser_sites_passed": 5}, {"top_eV": 1.6, "top_is": "the highest point of a pull or a band, as no saddle converged", "neighbours_at_the_top_Å": "O 1.94, O 1.94, O 1.98, O 1.99", "next_site_eV": 1.24, "neighbours_there_Å": "O 1.93, O 1.95, O 1.99, O 2.02, O 2.45", "guest_moves_Å": 0.3, "film's_largest_move_Å": 1.1}, {"top_eV": 2.01, "neighbours_at_the_top_Å": "O 1.88, O 1.99, O 2.01, O 2.09, O 2.52", "next_site_eV": 1.13, "neighbours_there_Å": "O 1.99, O 2.01, O 2.02, O 2.13, O 2.15", "guest_moves_Å": 2.9, "film's_largest_move_Å": 0.7, "lesser_sites_passed": 1}, {"top_eV": 1.59, "neighbours_at_the_top_Å": "O 1.90, O 1.92, O 1.99, O 2.35", "next_site_eV": 0.96, "neighbours_there_Å": "O 1.97, O 1.98, O 2.02, O 2.13, O 2.18, Te 2.70", "guest_moves_Å": 3.7, "film's_largest_move_Å": 1.0, "lesser_sites_passed": 2}, {"top_eV": 1.82, "top_is": "the highest point of a pull or a band, as no saddle converged", "neighbours_at_the_top_Å": "O 1.92, O 1.94, O 1.95, O 2.25", "next_site_eV": 1.24, "neighbours_there_Å": "O 1.96, O 1.97, O 2.01, O 2.18, O 2.35, O 2.43", "guest_moves_Å": 0.7, "film's_largest_move_Å": 0.9}, {"top_eV": 1.55, "neighbours_at_the_top_Å": "O 1.92, O 1.96, O 1.97, O 2.01", "next_site_eV": 1.36, "neighbours_there_Å": "O 1.96, O 1.97, O 1.97, O 2.05, O 2.20", "guest_moves_Å": 1.7, "film's_largest_move_Å": 0.6}], "film's_bonds_changed_at_the_end": {"broken": {"Te–O": 6}, "made": {"Te–O": 4}}, "lasting_change_in_the_film_eV": 0.01}}}, "doubts": ["Some of these results are doubtful; see the notes after them."], "notes_on_the_results": {"doubts": ["At the highest top in cell 2, in PBEsol, an electron lies in the film, away from the guest."]}, "run_times": ["further relaxations at one charge, in r²SCAN at the searches' cutoff, in our DFT code, 2 runs (103 atoms): 238 to 242 s each on one H100.", "a stretch of the search for hops, in r²SCAN at the searches' cutoff, in our DFT code, 5 runs (103 atoms): 1,389 to 2,669 s each on one H100.", "searches for saddles and their ends with a learned potential, and not DFT, 2 runs (103 atoms): 477 to 540 s each on one shared H100.", "saddles from proposed paths, in r²SCAN at the searches' cutoff, in our DFT code (103 atoms): 915 s on one H100.", "bands that could complete a lower chain, in r²SCAN at the searches' cutoff, in our DFT code, 3 runs (103 atoms): 75 to 172 s each on one H100.", "relaxations of the film with the guest taken out, in r²SCAN at the searches' cutoff, in our DFT code, 3 runs (102 atoms): 560 to 938 s each on 4 vCPUs (AMD EPYC 9755).", "single points in r²SCAN, with the search for lower states, in our DFT code, 9 runs (102 to 103 atoms): 194 to 1,752 s each on 8 vCPUs (AMD EPYC 9755).", "single points in r²SCAN, then r²SCAN+rVV10, then PBEsol, with the search for lower states, in our DFT code, 6 runs (103 atoms): 390 to 890 s each on 8 vCPUs (AMD EPYC 9755).", "single points in HSE06, then DD-PBE0, with the search for lower states, in our DFT code, 6 runs (103 atoms): 36 to 50 s each on one H100."]}